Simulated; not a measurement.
{"material": "amorphous SiO₂/largely crystalline HfO₂ with an oxide layer of 75% Ce and 25% Sc", "family": "dipole layers between amorphous silica and largely crystalline hafnia", "design": {"dopant": "Ce", "codopant": "Sc", "share": 25}, "added_cations_1e14_per_cm2": {"Ce": 5.44, "Sc": 1.81}, "method": "Learned potentials made this structure. NEP89 quenched the two films, and PET-MAD relaxed them, and then, with every mass set to 25 u, melted the middle of the stack at 5000 K, held it at 3200 K for 4.5 ps, cooled it to 1400 K in 9 ps and then to 100 K, and relaxed it. r²SCAN at 500 eV (PAW, Γ point, dipole correction) then relaxed it for up to 12 steps, towards 0.12 eV/Å. Atoms tagged 0 stayed where the potentials put them, and those tagged 2 moved as one body. The undoped stacks' and crystalline oxides' values were calculated beforehand in the DFT code, with the same PAW files. A threshold shift is the vacuum step of a blank, which is the same stack with a layer of HfO₂, less this stack's.", "check_against_measurements": "This method missed its check: for six elements, differences between mean shifts were 0.32 V off, where 0.25 was allowed and predicting no change gives 0.44. That supports a large change's direction, and not its size. The other quantities are unchecked. No measured shift was compared for Ce. Measured with Sc alone, in other stacks: −0.05 V for a whole film of its oxide, with fixed charge taken out (Adachi et al., ECS Transactions 11(4), 157, 2007).", "limits": "There is no silicon channel, gate metal or fixed charge, and the layer was put at the interface by hand. The potentials have no explicit long-range electrostatics. PET-MAD's energies favour large dipoles more than r²SCAN's do, so it probably exaggerates differences between layers. The slab's free faces can set its gap. The melt's height is fixed by an assumed volume for each oxide, which the added thickness mostly repeats.", "note": "This is one small glass. Its step scatters from glass to glass by 0.6 to 1.2 V, depending on the layer, so only the mean of many is a prediction. A state's shares are as the DFT code divides it among the atoms, and another division would give other shares.", "zero_of_the_shifts": "The blank only adds HfO₂ to HfO₂, which should shift nothing, yet its vacuum step lies 0.26 ± 0.05 V from that of the stack with no layer, for an unknown cause. So the zero of these shifts is unsure by about that much, and those from the blank were mostly more negative than the measured ones.", "threshold_shift_of_all_cells_V": {"mean": -0.376, "standard_error": 0.057, "cells": 125, "mean_from_the_stack_with_no_layer": -0.111}, "r2SCAN": {"vacuum_step_hafnia_less_silica_eV": -0.21, "slab_gap_eV": 0.721, "highest_filled_state_shares": {"O": 0.72, "Si": 0.0, "Hf": 0.01, "Ce": 0.26, "Sc": 0.01}, "lowest_empty_state_shares": {"O": 0.03, "Si": 0.0, "Hf": 0.0, "Ce": 0.96, "Sc": 0.0}, "threshold_shift_V": -1.079, "largest_force_left_eV_per_angstrom": 0.501, "dopants": {"Ce": {"effective_coordination_number": 4.35, "oxygen_bond_angstrom": 2.177, "share_of_its_oxygens_on_Si": 0.29, "share_of_its_oxygens_on_Hf": 0.67}, "Sc": {"effective_coordination_number": 4.41, "oxygen_bond_angstrom": 2.06, "share_of_its_oxygens_on_Si": 0.11, "share_of_its_oxygens_on_Hf": 0.89}}, "Si_O_Si_bridges": 42, "oxygens_on_one_Si": 12, "O_O_bonds": 0}, "structure_from_the_learned_potentials": {"cell_angstrom": [10.5, 10.5, 29.0], "elements": "O O O Si O Si Si Si Si O O O Si O O Si O O Si O Si O O Si O Si O Si O Si O O O O O Si O O Si O Si O O O O O O Si O O O O O O O Si O Si Si Si Si O Si O O O O O Si O O O O Hf O Hf Hf O O O O O O O O O Hf Hf O O O Hf O Hf O O O O Hf O Hf O O O Hf O Hf Hf O O O O Hf Hf Hf O Hf Hf O Hf O O O Hf Hf Hf O O O Hf O Hf O O O O O O O O Hf O O O Ce O Ce O O O Ce O O O O Ce O O Sc O O O Sc Ce O O Ce", "tags": "10100111100101111100001100001000111111010101001000010001111010110101010022122122122221112121112222212211211121221221111211112212122111212111122211111111111111111111111", "positions_angstrom": [[2.768, 5.05, 10.133], [8.64, 5.703, 7.443], [1.868, 9.732, 9.076], [5.654, 4.928, 6.633], [6.681, 10.021, 8.743], [5.375, 0.397, 8.66], [9.624, 4.881, 10.894], [2.019, 3.848, 13.293], [1.507, 4.757, 9.177], [6.353, 4.644, 8.08], [8.553, 8.902, 7.325], [1.403, 2.914, 12.118], [1.719, 0.686, 8.424], [4.221, 1.497, 19.194], [9.929, 6.503, 10.886], [8.92, 0.063, 11.107], [3.435, 7.926, 10.217], [9.881, 1.308, 11.438], [2.967, 1.622, 5.855], [2.766, 3.223, 5.544], [8.082, 9.222, 8.822], [2.188, 3.916, 7.913], [8.08, 7.908, 9.75], [0.982, 1.59, 11.313], [8.873, 7.211, 5.296], [7.969, 4.474, 8.29], [9.904, 9.843, 5.284], [2.728, 4.519, 6.498], [7.405, 0.461, 11.49], [0.227, 0.651, 5.825], [0.451, 7.987, 6.665], [4.494, 1.259, 5.362], [5.012, 2.116, 15.258], [9.084, 10.291, 9.515], [8.319, 4.576, 9.865], [3.125, 8.761, 8.91], [1.478, 1.619, 9.749], [7.813, 6.908, 12.243], [8.563, 2.838, 5.902], [1.62, 0.374, 12.173], [8.208, 5.837, 5.872], [5.121, 0.953, 10.165], [2.876, 1.287, 7.449], [5.432, 1.805, 12.625], [8.455, 3.114, 7.516], [5.592, 3.574, 5.768], [1.32, 3.632, 14.786], [9.53, 8.482, 6.111], [0.432, 0.506, 7.441], [6.58, 5.996, 5.825], [1.726, 0.815, 5.163], [1.608, 5.398, 13.218], [4.114, 5.325, 6.759], [0.811, 6.047, 8.452], [7.326, 1.817, 5.487], [8.825, 7.636, 11.191], [5.193, 9.755, 12.331], [1.813, 0.215, 13.788], [6.243, 6.526, 12.113], [1.43, 6.865, 7.2], [5.796, 0.593, 11.629], [1.761, 5.754, 6.049], [4.367, 2.015, 13.813], [0.297, 4.122, 10.03], [8.563, 4.352, 5.216], [9.614, 7.064, 14.169], [5.712, 1.647, 7.6], [4.28, 9.744, 8.283], [5.797, 2.002, 6.03], [9.282, 9.094, 11.785], [2.737, 7.598, 7.83], [9.898, 2.016, 5.521], [8.175, 3.101, 22.024], [9.649, 10.1, 23.408], [5.691, 3.06, 17.634], [9.65, 3.1, 23.408], [1.811, 8.35, 22.305], [7.573, 1.695, 15.798], [0.444, 4.848, 23.776], [2.924, 6.6, 22.021], [3.469, 7.851, 15.708], [5.645, 6.602, 21.827], [8.503, 1.351, 23.837], [3.252, 4.85, 23.835], [8.173, 6.603, 22.025], [5.985, 10.426, 17.556], [6.05, 3.198, 19.58], [4.683, 8.72, 17.091], [0.444, 8.35, 23.779], [9.626, 5.336, 19.626], [5.644, 10.1, 21.827], [9.947, 10.003, 19.76], [3.326, 10.276, 17.296], [6.262, 10.059, 19.59], [0.398, 3.099, 21.82], [5.692, 1.35, 23.784], [2.926, 3.1, 22.02], [8.504, 8.352, 23.837], [4.398, 3.099, 23.411], [1.91, 1.346, 20.238], [7.062, 1.351, 22.312], [3.251, 1.351, 23.834], [0.837, 6.339, 15.822], [8.174, 9.998, 18.727], [7.063, 4.851, 22.311], [4.273, 4.32, 19.556], [8.039, 6.589, 19.293], [0.804, 6.584, 19.642], [0.395, 10.099, 21.822], [4.587, 5.089, 15.882], [0.396, 6.6, 21.822], [8.505, 4.853, 23.836], [0.642, 2.362, 16.404], [7.06, 8.351, 22.314], [1.814, 4.848, 22.305], [6.748, 1.387, 20.248], [10.143, 5.09, 14.307], [9.707, 3.197, 19.734], [2.693, 2.655, 17.149], [4.395, 10.1, 23.412], [0.931, 9.967, 18.543], [7.818, 6.414, 17.348], [6.86, 5.047, 20.167], [8.185, 0.084, 16.772], [1.812, 1.35, 22.305], [9.649, 6.6, 23.408], [1.955, 8.275, 20.242], [5.693, 4.849, 23.781], [2.34, 6.442, 18.287], [4.396, 6.599, 23.411], [5.648, 3.099, 21.827], [2.724, 10.224, 19.32], [5.147, 6.958, 17.963], [1.753, 9.11, 14.052], [3.251, 8.35, 23.833], [6.96, 8.208, 20.184], [0.444, 1.351, 23.776], [8.017, 3.258, 18.647], [5.73, 7.487, 10.907], [4.454, 9.042, 19.314], [4.405, 1.579, 17.094], [2.923, 10.1, 22.021], [8.172, 10.101, 22.024], [5.692, 8.35, 23.786], [4.196, 6.465, 19.709], [1.774, 4.875, 20.267], [7.557, 7.188, 15.21], [8.975, 8.982, 15.845], [9.695, 3.738, 15.934], [3.417, 0.636, 13.976], [4.568, 6.081, 9.908], [5.653, 5.137, 11.531], [5.653, 6.919, 13.574], [9.515, 4.457, 12.44], [0.931, 0.996, 14.856], [7.502, 3.64, 16.391], [9.821, 1.053, 17.09], [7.949, 5.178, 14.761], [0.305, 8.194, 15.2], [3.554, 3.367, 13.447], [9.508, 1.337, 20.249], [9.671, 7.882, 19.55], [2.578, 3.062, 19.322], [2.837, 5.58, 16.131], [0.628, 3.126, 18.42], [5.905, 8.813, 15.46], [4.225, 8.605, 13.781]]}, "structure_after_r2SCAN": {"cell_angstrom": [10.5, 10.5, 29.0], "elements": "O O O Si O Si Si Si Si O O O Si O O Si O O Si O Si O O Si O Si O Si O Si O O O O O Si O O Si O Si O O O O O O Si O O O O O O O Si O Si Si Si Si O Si O O O O O Si O O O O Hf O Hf Hf O O O O O O O O O Hf Hf O O O Hf O Hf O O O O Hf O Hf O O O Hf O Hf Hf O O O O Hf Hf Hf O Hf Hf O Hf O O O Hf Hf Hf O O O Hf O Hf O O O O O O O O Hf O O O Ce O Ce O O O Ce O O O O Ce O O Sc O O O Sc Ce O O Ce", "tags": "10100111100101111100001100001000111111010101001000010001111010110101010022122122122221112121112222212211211121221221111211112212122111212111122211111111111111111111111", "positions_angstrom": [[2.811, 5.118, 10.089], [8.64, 5.703, 7.443], [1.968, 9.738, 9.074], [5.654, 4.928, 6.633], [6.681, 10.021, 8.743], [5.384, 0.401, 8.616], [9.658, 4.885, 10.858], [2.241, 3.879, 13.185], [1.53, 4.77, 9.163], [6.353, 4.644, 8.08], [8.553, 8.902, 7.325], [1.558, 2.875, 12.107], [1.719, 0.686, 8.424], [4.662, 1.125, 18.917], [9.882, 6.521, 10.776], [9.002, 0.046, 11.079], [3.782, 7.994, 10.047], [10.028, 1.21, 11.471], [2.967, 1.622, 5.855], [2.766, 3.223, 5.544], [8.082, 9.222, 8.822], [2.188, 3.916, 7.913], [7.901, 7.93, 9.8], [1.112, 1.551, 11.318], [8.873, 7.211, 5.296], [7.969, 4.474, 8.29], [9.904, 9.843, 5.284], [2.728, 4.519, 6.498], [7.503, 0.56, 11.326], [0.227, 0.651, 5.825], [0.451, 7.987, 6.665], [4.494, 1.259, 5.362], [5.364, 2.242, 15.06], [9.17, 10.212, 9.493], [8.35, 4.549, 9.846], [3.231, 8.796, 8.786], [1.5, 1.627, 9.729], [7.813, 6.865, 12.254], [8.563, 2.838, 5.902], [1.858, 0.35, 12.09], [8.208, 5.837, 5.872], [5.1, 0.944, 10.11], [2.876, 1.287, 7.449], [5.636, 1.975, 12.434], [8.455, 3.114, 7.516], [5.592, 3.574, 5.768], [1.691, 3.663, 14.721], [9.53, 8.482, 6.111], [0.432, 0.506, 7.441], [6.58, 5.996, 5.825], [1.726, 0.815, 5.163], [1.736, 5.384, 12.993], [4.114, 5.325, 6.759], [0.811, 6.047, 8.452], [7.326, 1.817, 5.487], [8.774, 7.613, 11.179], [5.343, 9.883, 12.302], [2.132, 0.231, 13.702], [6.34, 6.187, 12.401], [1.43, 6.865, 7.2], [5.902, 0.672, 11.534], [1.761, 5.754, 6.049], [4.619, 2.19, 13.66], [0.346, 4.12, 10.02], [8.563, 4.352, 5.216], [9.914, 7.114, 13.895], [5.712, 1.647, 7.6], [4.33, 9.769, 8.086], [5.797, 2.002, 6.03], [9.232, 9.065, 11.774], [2.737, 7.598, 7.83], [9.898, 2.016, 5.521], [8.453, 3.345, 21.729], [9.927, 10.344, 23.113], [6.122, 2.728, 17.449], [9.929, 3.344, 23.114], [2.09, 8.594, 22.01], [7.84, 1.493, 15.31], [0.723, 5.092, 23.481], [3.203, 6.844, 21.726], [3.792, 7.671, 15.498], [5.924, 6.846, 21.532], [8.782, 1.595, 23.542], [3.531, 5.094, 23.54], [8.451, 6.847, 21.73], [6.275, 10.325, 17.18], [6.436, 3.434, 19.281], [4.963, 8.662, 16.864], [0.722, 8.594, 23.484], [9.908, 5.604, 19.389], [5.923, 10.344, 21.532], [10.181, 10.329, 19.451], [3.597, 10.171, 16.978], [6.412, 10.323, 19.298], [0.676, 3.343, 21.526], [5.971, 1.594, 23.489], [3.205, 3.344, 21.725], [8.782, 8.596, 23.542], [4.677, 3.343, 23.116], [2.292, 1.535, 19.928], [7.34, 1.595, 22.017], [3.53, 1.595, 23.539], [1.021, 6.313, 15.652], [8.372, 10.235, 18.519], [7.342, 5.095, 22.016], [4.574, 4.338, 19.113], [8.337, 6.925, 19.109], [1.085, 6.844, 19.37], [0.674, 10.343, 21.527], [4.844, 4.802, 15.952], [0.674, 6.844, 21.527], [8.783, 5.097, 23.541], [0.895, 2.319, 16.241], [7.338, 8.595, 22.019], [2.092, 5.092, 22.01], [7.051, 1.629, 19.962], [10.413, 5.12, 14.22], [9.949, 3.482, 19.373], [2.984, 2.494, 17.05], [4.674, 10.344, 23.117], [1.187, 10.27, 18.231], [8.116, 7.02, 17.176], [7.102, 5.324, 19.868], [8.446, 0.062, 16.516], [2.091, 1.594, 22.01], [9.927, 6.844, 23.113], [2.204, 8.519, 19.959], [5.971, 5.093, 23.486], [2.666, 6.71, 18.058], [4.674, 6.843, 23.116], [5.926, 3.343, 21.532], [2.994, 10.274, 19.038], [5.447, 6.882, 17.703], [2.214, 9.12, 13.932], [3.529, 8.594, 23.538], [7.191, 8.439, 19.922], [0.722, 1.595, 23.481], [8.308, 3.596, 18.288], [5.361, 7.304, 11.686], [4.709, 8.982, 19.024], [4.69, 1.47, 16.818], [3.202, 10.344, 21.726], [8.451, 10.345, 21.729], [5.97, 8.594, 23.491], [4.536, 6.566, 19.486], [2.107, 5.115, 19.963], [7.932, 7.3, 15.035], [9.401, 9.053, 15.618], [9.929, 3.573, 15.589], [3.621, 0.898, 13.914], [4.656, 6.036, 10.063], [5.943, 4.945, 11.447], [5.925, 6.414, 13.931], [9.591, 4.459, 12.388], [1.133, 0.894, 14.757], [7.702, 3.418, 15.963], [9.897, 1.265, 17.019], [8.315, 5.248, 14.804], [0.658, 8.162, 14.971], [3.816, 3.541, 13.255], [9.801, 1.65, 20.0], [9.978, 8.173, 19.321], [2.79, 3.259, 19.078], [3.166, 5.506, 16.126], [0.925, 3.429, 18.096], [6.122, 8.802, 15.107], [4.563, 8.405, 13.599]]}, "run_times": ["melt and quench of 2 cells with the learned potential PET-MAD, 64 runs (167 atoms): 2,553 to 7,236 s each on 4 vCPUs (AMD EPYC, Intel Xeon).", "r²SCAN relaxation, 128 runs (167 atoms): 514 to 8,829 s each on 16 vCPUs (AMD EPYC, Intel Xeon).", "HSE06 single point, 4 runs (167 atoms): 463 to 1,348 s each on 16 vCPUs (AMD EPYC, Intel Xeon)."]}